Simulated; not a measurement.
{"formula": "Na4Ge2Se5", "space_group": "P-1", "property": "Bader charges", "method": {"name": "r²SCAN+rVV10, with Bader's analysis of the density", "program": "our DFT code", "known_error": "In our tests on over 100 crystals, our DFT code's and VASP's mean charges of an element differed by 0.01 e in the median, and by about 0.3 e at most, in perchlorates, where our DFT code's match a calculation with all the electrons."}, "notes": ["Sites are numbered by element in the order of the structure's list, and are given only where an element's atoms differ by 0.05 e or more.", "A Bader charge is not an oxidation state: in a salt it's usually smaller, and in an alloy it also counts how the atoms share the space.", "Our own script averages the atoms' charges, and gives any maximum of the density on a bond between two like atoms of a non-metal or metalloid to those atoms.", "The remaining notes are on the crystal's structure and ground state.", "The gap in r²SCAN+rVV10 is typically 20 to 30% too narrow, by our tests."], "values": {"mean_charges_e": {"Na": 0.86, "Ge": 0.8, "Se": -1.0}, "charges_of_unlike_sites_e": {"Se1": -1.05, "Se2": -1.05, "Se3": -1.03, "Se4": -0.85, "Se5": -1.03}, "mean_basin_volumes_Å3": {"Na": 9.8, "Ge": 16.8, "Se": 39.5}}, "structure": {"cell": {"a": 7.017, "b": 8.034, "c": 10.609, "alpha": 73.48, "beta": 70.9, "gamma": 81.74}, "sites": [["Na", "1a", 0, 0, 0], ["Na", "1h", 0.5, 0.5, 0.5], ["Na", "2i", 0.0858, 0.4803, 0.3148], ["Na", "2i", 0.2045, 0.9998, 0.5923], ["Na", "2i", 0.2728, 0.493, 0.8967], ["Ge", "2i", 0.382, 0.1577, 0.1671], ["Ge", "2i", 0.4258, 0.8428, 0.2299], ["Se", "2i", 0.057, 0.245, 0.1539], ["Se", "2i", 0.1623, 0.7485, 0.43], ["Se", "2i", 0.2558, 0.2463, 0.7451], ["Se", "2i", 0.3555, 0.742, 0.0521], ["Se", "2i", 0.4609, 0.2541, 0.33]], "relaxed_in": "r²SCAN+rVV10", "starting_structure": "a calculated one from the Materials Project"}, "ground_state": {"method": "r²SCAN+rVV10", "program": "our DFT code", "energy_above_hull_meV_per_atom": 0, "magnetic_order": "none"}, "run_times": {"this_property": ["Our DFT code, r²SCAN+rVV10 single point with Bader charges (22 atoms, 72 k-points): 29 s on 16 vCPUs (AMD EPYC)."]}}